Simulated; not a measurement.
{"formula": "Ca2In", "space_group": "P6_3/mmc", "property": "electric field gradients and quadrupole couplings", "method": {"name": "r²SCAN", "program": "dft", "known_error": "In our tests on 74 crystals, 83 quadrupole couplings of various elements lay typically 10% from the measured ones, and within 25% four times in five, though small ones can be far off."}, "notes": ["The gradients are for atoms at rest. Vzz is the tensor's principal value of largest size. A coupling is the size of eQVzz/h, for the isotope's tabulated quadrupole moment Q (Stone, IAEA, INDC(NDS)-0833, 2021). A site's number counts its element's sites in the structure's order.", "Spin–orbit coupling is left out, which can move the gradients at and beside In. In our tests it moved some heavy elements' by next to nothing, and Bi's in Bi₂Se₃ by over half."], "caution": "Some of these results are doubtful; see the notes after them.", "values": {"sites": {"Ca1": {"Vzz_1e21_V_per_m2": -0.42, "asymmetry": 0.0, "isotope": "43Ca", "quadrupole_coupling_size_MHz": 0.41, "highest_NQR_line_MHz": 0.088}, "Ca2": {"Vzz_1e21_V_per_m2": 1.0, "asymmetry": 0.0, "isotope": "43Ca", "quadrupole_coupling_size_MHz": 0.985, "highest_NQR_line_MHz": 0.211}, "In": {"Vzz_1e21_V_per_m2": 9.87, "asymmetry": 0.0, "Vzz_axis": "along c (towards a neighbouring Ca)", "isotope": "115In", "quadrupole_coupling_size_MHz": 184, "highest_NQR_line_MHz": 30.7}}}, "structure": {"cell": {"a": 5.547, "c": 7.137}, "sites": [["Ca", "2a", 0, 0, 0], ["Ca", "2c", "1/3", "2/3", 0.25], ["In", "2d", "1/3", "2/3", 0.75]], "relaxed_in": "r²SCAN", "starting_structure": "a calculated one from the Alexandria database"}, "ground_state": {"method": "r²SCAN", "program": "dft", "energy_above_hull_meV_per_atom": 26, "magnetic_order": "none"}, "notes_on_the_results": {"notes": ["By Löwdin's projections, In's p orbital along the axis of Vzz holds 0.86 electrons, and the two across it 1.03 each on average. These counts move charge from anions to cations, so they compare only between sites with like neighbours, and to about 0.03 electron. In our tests an imbalance of under 0.2 electron followed the gradient poorly.", "At Ca1 and Ca2, a coarser mesh of k-points may change the gradient by up to a quarter, or by 0.04 × 10²¹ V/m² where it is small.", "The remaining notes are on the crystal's structure and ground state.", "The crystal lies 26 meV per atom above another structure of this formula, a measured one (COD 7222694) in space group Pnma."]}, "run_times": {"this_property": ["r²SCAN single point with electric field gradients (6 atoms, 2,700 k-points): 9 s on 16 vCPUs (Intel Xeon).", "r²SCAN single point with electric field gradients (6 atoms, 1,296 k-points): 14 s on 4 vCPUs (Intel Xeon).", "r²SCAN single point (6 atoms, 567 k-points): 11 s on 4 vCPUs (Intel Xeon).", "Together these used 4.1 vCPU-minutes."]}}